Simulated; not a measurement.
{"formula": "Ba2YO3F", "space_group": "P4/nmm", "property": "large polarons", "method": {"name": "r²SCAN, by Fröhlich's model and Feynman's solution of it, from the band masses, the Born charges and the vibrations at Γ", "program": "dft", "known_error": "In our tests on six simple semiconductors and halides, the electrons' coupling lay within 20% of the value that follows from measurements in five (listed by Devreese, arXiv:cond-mat/0004497) and was half of it in CuCl (whose measured phonon we took from memory), and holes, edges of d or f bands and compounds of Pb, Bi or Po weren't tested."}, "notes": ["Masses are in electron masses, at the polar phonons' energy from each band edge, and α is the Fröhlich coupling. The model leaves out short-range forces, which can trap a carrier whatever its α.", "The remaining notes are on the crystal's structure and ground state.", "The gap in r²SCAN is typically 20 to 30% too narrow, by our tests."], "caution": "Some of these results are doubtful; see the notes after them.", "structure": {"origin_choice": 2, "cell": {"a": 4.367, "c": 13.661}, "sites": [["Ba", "2c", 0.25, 0.25, 0.1017], ["Ba", "2c", 0.25, 0.25, 0.38], ["Y", "2c", 0.25, 0.25, 0.7595], ["O", "2c", 0.25, 0.25, 0.919], ["O", "4f", 0.75, 0.25, 0.2642], ["F", "2c", 0.25, 0.25, 0.5746]], "relaxed_in": "r²SCAN", "starting_structure": "a calculated one, made by putting other elements into a structure from the Materials Project or the Crystallography Open Database and relaxing it with the learned potential PET-OMat"}, "values": {"electron_frohlich_coupling": 5.56, "electron_polaron_binding_meV": null, "electron_polaron_mass_m_e": null, "hole_frohlich_coupling": null, "hole_polaron_binding_meV": null, "hole_polaron_mass_m_e": null, "mean_longitudinal_polar_phonon_meV": 33}, "ground_state": {"method": "r²SCAN", "program": "dft", "energy_above_hull_meV_per_atom": 7, "magnetic_order": "none"}, "notes_on_the_results": {"notes": ["ε∞ is 3.47 and ε₀ is too large to be sure of, and 1/ε∞ − 1/ε₀, as a mean over directions, is 0.284. The longitudinal polar modes that screen most lie between 9 and 75 meV. One mean stands for them only roughly.", "Electrons, at Γ: the conductivity mass is 0.72, and α uses ⟨√m⟩² = 0.76. Summed over the polar modes, α is 5.56, and with a mean phonon of 33 meV the length √(ħ/2mω) is 12.4 Å. The polaron is bound by 201 meV, and its mass is 4.3. By direction and band, the masses run from about 0.53 to 2.1 or more, so one mass stands for them only roughly. The polaron's binding and mass count as no value, since so strongly coupled a carrier may well trap itself and hop, which a large polaron's model doesn't describe.", "Holes, at Z: by our interpolation, one of their bands is flat, or curves the other way, in some direction, so no mass is given, and the model isn't applied.", "Each band within 0.12 eV of an edge is calculated out to 0.4 Å⁻¹ from it, and interpolated smoothly between the calculated directions. The conductivity mass is from the carriers' mean squared speed in those bands, by Boltzmann's weights. Their kT is set to two fifths of the phonons' energy, so that a parabolic band's current would be carried at that energy.", "For the coupling and the range of masses, a band is taken as a parabola in each direction, which understates α and the polaron's mass where it flattens further out. Where it doesn't reach the phonons' energy, the parabola is fitted where it comes nearest to that, and is rough. In the coupling, a split-off band counts by its Boltzmann factor at 300 K, or is left out if it's over 0.04 eV away and flat in some direction. A polaron's mass is the conductivity mass times the factor that Feynman's whole solution gives for the ellipsoid that best fits its band.", "The lowest vibration at Γ, at 12 cm⁻¹, is too near zero to tell whether the crystal would distort."]}, "run_times": {"this_property": ["r²SCAN DFPT Γ-point phonons, permittivity and Born charges with their ground state (14 atoms, 32 k-points, further k-points of its own for the field's response): 23 s on 16 vCPUs (AMD EPYC).", "r²SCAN single point with band energies, 5 runs (14 atoms, 32 k-points): from 9 s (bands at 8 k-points) to 21 s (bands at 49 k-points) on 4 vCPUs (AMD EPYC), summing to 70 s.", "r²SCAN single point with band energies (14 atoms, 32 k-points, bands at 169 k-points): 24 s on 4 vCPUs (Intel Xeon).", "Together these used 12 vCPU-minutes."]}}